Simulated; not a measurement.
{"formula": "Sr2Pb3O8", "space_group": "C2/m", "property": "spin–orbit splittings at the band edges", "method": {"name": "r²SCAN with spin–orbit coupling", "program": "dft", "known_error": "In our tests on 11 semiconductors with no atom heavier than tellurium, r²SCAN's split-off energies were typically 5% under the measured ones (in Carrier and Wei, arXiv:cond-mat/0403409), while its gaps are usually too narrow, and its spin splittings have had only one test against measurement (Sakano et al., arXiv:1205.3005)."}, "notes": ["The bands, and so the gap, were made self-consistent with spin–orbit coupling, with no atom moved.", "The crystal has an inversion, which with time reversal keeps every level twofold, so no band's spins are split.", "Coordinates of k are in the reciprocal axes of the conventional cell.", "The remaining notes are on the crystal's structure and ground state.", "The gap in r²SCAN is typically 20 to 30% too narrow, by our tests."], "values": {"r²SCAN_gap_without_the_coupling_eV": 1.66, "r²SCAN_gap_with_the_coupling_eV": 1.68, "valence_top_at": "near k = (0.21, 0.51, 0.06)", "conduction_bottom_at": "Γ", "valence_spin_splitting_meV": 0, "valence_spin_splitting_coefficient_α_eV_Å": 0, "conduction_spin_splitting_meV": 0, "conduction_spin_splitting_coefficient_α_eV_Å": 0}, "structure": {"cell": {"a": 12.071, "b": 6.727, "c": 5.626, "beta": 110.95}, "sites": [["Sr", "4i", 0.2805, 0, 0.8421], ["Pb", "2a", 0, 0, 0], ["Pb", "4h", 0, 0.2614, 0.5], ["O", "4i", 0.1014, 0, 0.4149], ["O", "4i", 0.3902, 0, 0.5459], ["O", "8j", 0.1085, 0.2184, 0.8975]], "relaxed_in": "r²SCAN", "starting_structure": "a calculated one from the Alexandria database"}, "ground_state": {"method": "r²SCAN", "program": "dft", "energy_above_hull_meV_per_atom": 0, "magnetic_order": "none"}, "notes_on_the_results": {"notes": ["Without the coupling, neither edge is a threefold level that lies clear of the other bands, so no split-off energy is given."]}, "run_times": {"this_property": ["r²SCAN+SOC single point with band energies (13 atoms, 48 k-points, with a search for the band edges over many further k-points): 10 s on 16 vCPUs (Intel Xeon)."]}}